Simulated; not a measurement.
{"formula": "HfNi", "space_group": "Cmcm", "property": "surface energy and work function", "of": {"face": "(0 0 1)", "termination": "HfNi, with HfNi at 2.02 Å beneath it as cut"}, "method": {"name": "r²SCAN on a slab", "program": "dft", "known_error": "In our r²SCAN tests, work functions were 0.2 eV too low on average and up to 0.7 (37 faces of 16 crystals), and five elements' mean surface energies within 21% of measurement; compounds' are untested."}, "notes": ["The slab has no spin, so any moment that Ni would take up at the face is left out.", "The surface stress is rough: in our test on one face of a metal, it went from 0.8 to 1.9 N/m with the mesh and the thickness.", "The slab is bare and stoichiometric. A learned potential (PET-OMat) chose its cut and starting positions, from which r²SCAN relaxed it. A reconstruction may have been missed, and no other thickness was tried.", "The values leave out spin–orbit coupling."], "values": {"surface_energy_J_per_m2": 2.23, "work_function_eV": 4.03, "tensile_surface_stress_averaged_over_directions_N_per_m": 1.7, "outer_atoms_move_out_from_slab_middle_A": {"Hf": -0.13, "Ni": -0.07}}, "structure": {"cell": {"a": 3.214, "b": 9.832, "c": 4.046}, "sites": [["Hf", "4c", 0, 0.1395, 0.25], ["Ni", "4c", 0, 0.4163, 0.25]], "relaxed_in": "r²SCAN", "starting_structure": "a calculated one from the Materials Project", "slab": {"atoms": 16, "thickness_A": 16.2, "surface_cell": {"a": 3.21, "b": 5.17, "gamma": 108.1}}}, "ground_state": {"method": "r²SCAN", "program": "dft", "energy_above_hull_meV_per_atom": 0, "magnetic_order": "none"}, "notes_on_the_results": {"notes": ["The cut breaks 25.3 Hf–Ni (2.64 Å), 19.0 Hf–Hf (3.38 to 3.41 Å) and 6.3 Ni–Ni (2.61 Å) bonds per nm², for the two new faces together."]}, "run_times": {"this_property": ["The learned potential PET-OMat, first guess at the structure, which DFT may not use (4 atoms): 9 s on 4 vCPUs (AMD EPYC).", "The learned potential PET-OMat, screening and relaxations of candidate slabs, 3 runs (at most 112 atoms): from 20 s (1 face) to 74 s (12 faces) on 16 vCPUs, summing to 2.5 min.", "r²SCAN relaxation in a fixed cell (12 atoms, 108 k-points, cell with vacuum, 5 steps): 15 s on 16 vCPUs (AMD EPYC).", "r²SCAN single point, 4 runs: from 25 s (4 atoms, 17×17×17 k-mesh) to 2.3 min (12 atoms, 238 k-points, cell with vacuum) on 4 vCPUs, summing to 5.4 min.", "r²SCAN relaxation in a fixed cell, 3 runs (cell with vacuum): from 42 s (16 atoms, 84 k-points, 4 steps) to 4.7 min (40 atoms, 36 k-points, 5 steps) on 16 vCPUs (Intel Xeon), summing to 9.2 min.", "r²SCAN single point, 4 runs: from 29 s (16 atoms, 289 k-points, cell with vacuum) to 3.2 min (40 atoms, 85 k-points, cell with vacuum) on 16 vCPUs, summing to 6.7 min.", "Together these used 5.3 vCPU-hours.", "These runs were for 4 cuts of its faces together."]}}